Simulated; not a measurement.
{"formula": "Li2Cd5O5", "space_group": "C2/m", "property": "electric field gradients and quadrupole couplings", "method": {"name": "r²SCAN", "program": "dft", "known_error": "In our tests on 74 crystals, 83 quadrupole couplings of various elements lay typically 10% from the measured ones, and within 25% four times in five, though small ones can be far off."}, "notes": ["The gradients are for atoms at rest. Vzz is the tensor's principal value of largest size. A coupling is the size of eQVzz/h, for the isotope's tabulated quadrupole moment Q (Stone, IAEA, INDC(NDS)-0833, 2021). A site's number counts its element's sites in the structure's order."], "caution": "Some of these results are doubtful; see the notes after them.", "structure": {"cell": {"a": 11.113, "b": 3.244, "c": 8.905, "beta": 92.13}, "sites": [["Li", "4i", 0.4918, 0, 0.2713], ["Cd", "2a", 0, 0, 0], ["Cd", "4i", 0.1465, 0, 0.4734], ["Cd", "4i", 0.267, 0, 0.8439], ["O", "2d", 0, 0.5, 0.5], ["O", "4i", 0.0979, 0, 0.2242], ["O", "4i", 0.3667, 0, 0.0986]], "relaxed_in": "r²SCAN", "starting_structure": "a calculated one from the Alexandria database"}, "values": {"sites": {"Li": {"Vzz_1e21_V_per_m2": -0.15, "asymmetry": 0.58, "Vzz_axis": "at 18° to its shortest bond (to O)", "isotope": "7Li", "quadrupole_coupling_size_MHz": 0.144, "highest_NQR_line_MHz": 0.076}, "Cd1": {"Vzz_1e21_V_per_m2": -8.07, "asymmetry": 0.45}, "Cd2": {"Vzz_1e21_V_per_m2": -8.46, "asymmetry": 0.91}, "Cd3": {"Vzz_1e21_V_per_m2": 16.2, "asymmetry": 0.0}, "O1": {"Vzz_1e21_V_per_m2": -5.53, "asymmetry": 0.06, "isotope": "17O", "quadrupole_coupling_size_MHz": 3.43, "highest_NQR_line_MHz": 1.03}, "O2": {"Vzz_1e21_V_per_m2": 2.66, "asymmetry": 0.01, "isotope": "17O", "quadrupole_coupling_size_MHz": 1.65, "highest_NQR_line_MHz": 0.495}, "O3": {"Vzz_1e21_V_per_m2": -3.44, "asymmetry": 0.3, "isotope": "17O", "quadrupole_coupling_size_MHz": 2.13, "highest_NQR_line_MHz": 0.628}}}, "ground_state": {"method": "r²SCAN", "program": "dft", "energy_above_hull_meV_per_atom": 48, "magnetic_order": "none"}, "notes_on_the_results": {"notes": ["At Cd1, Cd2, Cd3, O1, O2 and O3, a coarser mesh of k-points may change the gradient by up to a quarter, or by 0.04 × 10²¹ V/m² where it is small.", "Where the asymmetry is near 1, Vzz's sign and axis say little."]}, "run_times": {"this_property": ["r²SCAN single point with electric field gradients, 2 runs (12 atoms): 14 s (600 k-points) and 23 s (1,280 k-points) on 16 vCPUs (Intel Xeon)."]}}